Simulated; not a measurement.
{"formula": "W2Te3Se", "space_group": "P-6m2", "property": "relaxed structure and formation energy", "method": {"name": "r²SCAN+rVV10", "program": "our DFT code", "known_error": "On layered crystals in our tests, it missed measured formation enthalpies by 0.08 eV per atom and volumes by 1.9% on average. Its competing phases and elements may have used any of our builds. Put on one zero, their energies agreed within 0.13 meV per atom in nine of ten, but about one magnetic run in fifty ended in another state."}, "notes": ["A learned potential took the relaxation's first steps, and DFT finished it. No distortion of lower symmetry was looked for, except any that an order of spins or orbitals brings, so the crystal may be unstable against one.", "The values with spin–orbit coupling rest on a further run, with no atom moved. All the others leave it out. In our tests on six compounds, our DFT code and VASP differed by 0.01 eV per atom on average in the coupling's effect on the formation energy.", "The hull is built from a list of measured and predicted phases of these elements, in the same method. Most of those were relaxed by a learned potential and then loosely by DFT, which in a few left the potential's cell as it was.", "In our tests the cohesive energies of 22 transition metals missed by 0.4 eV per atom on average, and a compound carries its elements' errors in proportion.", "A label such as W1 counts that element's sites, in the structure's order.", "The formation energy is relative to bcc W, trigonal Te and trigonal Se.", "Its two gaps alone don't show whether spin–orbit coupling has inverted the bands.", "With spin–orbit coupling a gap in r²SCAN+rVV10 is usually too narrow, unless the bands are inverted, so it needn't be nearer the real one than the gap without."], "caution": "Some of these results are doubtful; see the notes after them.", "values": {"formation_energy_eV_per_atom": -0.19, "energy_above_hull_meV_per_atom": 49, "cohesive_energy_eV_per_atom": 4.69, "band_gap_eV": 0.34, "gap_is_direct": true, "least_direct_gap_eV": 0.34, "density_g_per_cm3": 9.44, "volume_Å3_per_atom": 24.32, "magnetic_order": "none", "formation_energy_with_spin_orbit_eV_per_atom": -0.162, "band_gap_with_spin_orbit_eV": 0.14, "least_direct_gap_with_spin_orbit_eV": 0.14, "dimensions_of_bonding": 2, "is_polar": false, "nearest_neighbours_Å": {"W–Se": 2.57, "W–Te": 2.71}, "neighbours": {"W1": "6 Se at 2.57 Å and 6 W at 3.47 Å [WSe₆ trigonal prism]", "W2 and W3": "6 Te at 2.71 Å and 6 W at 3.47 Å [WTe₆ trigonal prism]", "Te1, Te2 and Te3": "3 W at 2.71 Å", "Se": "3 W at 2.57 Å"}, "lowest_mixture_of_other_formulas": [{"formula": "WTe2", "space_group": "Pmn2_1", "share_of_atoms": 0.75, "formation_energy_eV_per_atom": -0.115, "structure_is_from": "the Materials Project"}, {"formula": "WSe2", "space_group": "P6_3/mmc", "share_of_atoms": 0.25, "formation_energy_eV_per_atom": -0.614, "structure_is_from": "the Materials Project"}], "energy_above_that_mixture_meV_per_atom": 49}, "structure": {"cell": {"a": 3.473, "c": 27.937}, "sites": [["W", "1a", 0, 0, 0], ["W", "1b", 0, 0, 0.5], ["W", "2h", "1/3", "2/3", 0.2433], ["Te", "2g", 0, 0, 0.1779], ["Te", "2g", 0, 0, 0.3086], ["Te", "2h", "1/3", "2/3", 0.4347], ["Se", "2h", "1/3", "2/3", 0.0576]], "relaxed_in": "r²SCAN+rVV10", "before_relaxation": {"source": "a calculated one from the Alexandria database", "space_group": "P-6m2", "cell": {"a": 3.493, "c": 29.502}, "sites": [["W", "1a", 0, 0, 0], ["W", "1b", 0, 0, 0.5], ["W", "2h", "1/3", "2/3", 0.2453], ["Te", "2g", 0, 0, 0.1828], ["Te", "2g", 0, 0, 0.3078], ["Te", "2h", "1/3", "2/3", 0.4375], ["Se", "2h", "1/3", "2/3", 0.055]]}}, "notes_on_the_results": {"notes": ["With a gap as narrow as this crystal's, r²SCAN+rVV10 can put the wrong valley lowest, as it does in Ge.", "Through its 6 Se, W1 shares edges with 6 W. Through their 6 Te, W2 and W3 each share edges with 6 W.", "The strongest bonds, judged by their lengths, form layers, and the shortest contact between those is Te–Se at 3.92 Å.", "Another structure of this formula, one from OQMD in space group Pm, lies 32 meV per atom below the crystal. That structure has a formation energy of −0.222 eV per atom and 25.5 Å³ per atom, and is listed with 6 atoms in its primitive cell. On its own mesh of k-points, that structure's gap is zero in r²SCAN+rVV10.", "No moments survive from a start with parallel spins.", "The band gap is direct, at K.", "In r²SCAN+rVV10, a gap as narrow as this crystal's is often half the real one, or less."]}, "run_times": {"relaxation_and_ground_state": ["The learned potential PET-MAD, first guess at the structure, which DFT may not use (12 atoms): 15 s on 4 vCPUs (AMD EPYC).", "Our DFT code, r²SCAN+rVV10 single point, 5 runs (12 atoms): from 7 s (49 k-points, light settings) to 19 s (216 k-points) on 4 vCPUs (AMD EPYC), summing to 69 s.", "Our DFT code, r²SCAN+rVV10 relaxation, 3 runs (12 atoms): from 10 s (162 k-points, 3 steps) to 16 s (81 k-points, 7 steps) on 16 vCPUs (AMD EPYC), summing to 38 s.", "Our DFT code, r²SCAN+rVV10 single point with band energies (12 atoms, 162 k-points, bands at 62 k-points): 13 s on 16 vCPUs (AMD EPYC).", "Our DFT code, r²SCAN+rVV10 single point with band energies (12 atoms, 162 k-points, bands at 4 k-points): 23 s on 4 vCPUs (AMD EPYC).", "Our DFT code, r²SCAN+rVV10+SOC single point with band energies, 2 runs (12 atoms, 49 k-points): 10 s (bands at 9 k-points) and 16 s (with a search for the band edges over many further k-points) on 16 vCPUs (AMD EPYC).", "Together these used 28 vCPU-minutes."]}}